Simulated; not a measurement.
{"formula": "MgAs2O6", "space_group": "P6_3/mcm", "property": "spin–orbit splittings at the band edges", "method": {"name": "r²SCAN with spin–orbit coupling", "program": "dft", "known_error": "In our tests on 11 semiconductors with no atom heavier than tellurium, r²SCAN's split-off energies were typically 5% under the measured ones (in Carrier and Wei, arXiv:cond-mat/0403409), while its gaps are usually too narrow, and its spin splittings have had only one test against measurement (Sakano et al., arXiv:1205.3005)."}, "notes": ["The bands, and so the gap, were made self-consistent with spin–orbit coupling, with no atom moved.", "The crystal has an inversion, which with time reversal keeps every level twofold, so no band's spins are split.", "Coordinates of k are in the reciprocal axes of the conventional cell.", "The remaining notes are on the crystal's structure and ground state.", "The gap in r²SCAN is typically 20 to 30% too narrow, by our tests."], "structure": {"cell": {"a": 4.751, "c": 9.483}, "sites": [["Mg", "2a", 0, 0, 0.25], ["As", "4d", "1/3", "2/3", 0], ["O", "12k", 0.363, 0, 0.1072]], "relaxed_in": "r²SCAN", "starting_structure": "a guess, made by putting other elements into another crystal's structure, and relaxing or resizing it with learned potentials"}, "values": {"r²SCAN_gap_without_the_coupling_eV": 3.91, "r²SCAN_gap_with_the_coupling_eV": 3.91, "valence_top_at": "near k = (0.42, 0, 0)", "conduction_bottom_at": "Γ", "valence_spin_splitting_meV": 0, "valence_spin_splitting_coefficient_α_eV_Å": 0, "conduction_spin_splitting_meV": 0, "conduction_spin_splitting_coefficient_α_eV_Å": 0}, "ground_state": {"method": "r²SCAN", "program": "dft", "energy_above_hull_meV_per_atom": 47, "magnetic_order": "none"}, "notes_on_the_results": {"notes": ["Without the coupling, neither edge is a threefold level that lies clear of the other bands, so no split-off energy is given.", "The remaining notes are on the crystal's structure and ground state.", "The crystal lies 47 meV per atom above another structure of this formula, one built by analogy with a form of CaAs₂O₆, in space group P-31m."]}, "run_times": {"this_property": ["r²SCAN+SOC single point with band energies (18 atoms, 75 k-points, with a search for the band edges over many further k-points): 9 s on 16 vCPUs (AMD EPYC)."]}}